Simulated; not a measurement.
{"what": "Modifying a surface, as before an etch: added S, on bare Ir(100)", "coverage": "12 S atoms in the cell, which is 10.2 per nm², or 3/4 for each (1×1) cell of the unreconstructed face", "series": "The coverage changes, through 1, 4, 8, 12 and 16 in the cell.", "method": "Plane-wave PAW DFT in our DFT code, with a smooth cutoff centred on 570 eV, a Γ-centred 3×3 mesh, a dipole correction, and Gaussian smearing of 0.2 eV, extrapolated to zero. Slabs and gases were relaxed in r²SCAN+rVV10. RPBE and rev-vdW-DF2 are single points on the r²SCAN+rVV10 structures and lattice, and of those only rev-vdW-DF2 has dispersion. The cell keeps the untreated lattice, so a modified layer can be strained. Energies have no zero-point, thermal or spin–orbit terms, and none is a barrier. Each slab's energy had a search for lower electronic states, spin-polarised ones included. Each gas is the lowest of a few shapes, in each functional's own lowest spin, which needn't be the measured ground state.", "starting_surface": "Ir₈₀, over 117.6 Å². The slab was cut from the bulk crystal, with 5 atomic layers. The lowest 2 are held at the bulk's places. It lacks any reconstruction that needs a larger cell or another number of atoms, which the real clean face can have.", "search": "Basin hopping with short anneals, on the learned potentials PET-MAD-XS and PET-MAD-S (1.6), which have no spin, tried 19,532 structures, with the added atoms on the surface, in its bonds and beneath it. The lowest structures on like materials, at a lower coverage (repeated at other sites) and with other added elements were also tried here, first on a learned potential. The surface's own atoms could move, but none was added or lost. A structure didn't count if a molecule had come off, if two like added atoms had bonded, if one lay among the held atoms, or if it stood over 6 Å above the starting top. DFT calculated 16 of them and relaxed 5, with PET-MAD-S choosing the optimiser's steps. DFT ranked them without spin, apart from the few that had a search for lower states, and then tried 1 of the others again with spin. The lowest in this cell needn't be the real surface's form, nor one that it can reach.", "known_errors": "This kind's check against measurements passed for structures, and missed for energies and levels. In r²SCAN+rVV10, 25 bond lengths of adatoms on metals, Si and Ge were off by a mean 1.3% (0.03 Å), and the commonest site was right in all 30 layers, though for I on Ni(100) the lowest structure was a rebuilt one, and not the measured overlayer. It overbound H, O, Cl and I on metals by a mean 12% of the bond to the free atom (0.41 eV in 14 cases, against a mark of 8%), and by 28% in the four with a halogen. On those 14, rev-vdW-DF2 erred by 12% and RPBE by 5%. They take the lowest calculated coverage, which can be below the measured one. In r²SCAN+rVV10, eight changes of a work function, ionisation energy or electron affinity were off by a mean 38% (0.51 eV, against a mark of 25%), and 11 of 12 measured signs were right. The largest error was 87% (2.6 eV), for O on diamond, where the search found a rebuilt layer that the real surface needn't have. Against nine measured enthalpies of reactions among main-group gases, the bare electronic energies were off by a mean 2% (0.16 eV) in r²SCAN+rVV10, 8% in RPBE, 5% in rev-vdW-DF2 and 2% in HSE06. Against four of tungsten's fluorides, which also lack spin–orbit coupling, r²SCAN+rVV10 overbound by a mean 7% (0.9 eV). Removal energies haven't been checked against measurements, and aren't etch rates. They can jump by several eV between coverages, with how well the hole heals. Of about 1,600 whose remaining atoms another calculation also reached, a fifth were over 10% lower with the rest in its lowest known form. RPBE's removal energies can be far below the others'. In one test each on Si, TiN and HfO₂, relaxing the slabs in RPBE at its own volume raised them by 1, 5 and 19% (up to 0.65 eV), which closed under a fifth of that difference. A second search, twice as hard and from another seed, ended over 0.05 eV a cell above or below the first in 3 of 78 plain overlayers, and in 33 of 76 rebuilt layers. Those 33 differed by a median 3% of the mean reaction energy (0.04 eV), and four by over 10%. On the same structures and one k-point, VASP differed from our DFT code by a mean 0.7% in both 173 reaction energies (0.01 eV) and 100 removal energies (0.03 eV).", "lowest_structure_in_r²SCAN+rVV10": "The added atoms lie on the surface, and break none of its back bonds.", "reaction_energies_eV (negative is downhill)": [{"reaction": "1/2 S₂(g) → S(surface)", "mean_from_the_starting_surface": {"r²SCAN+rVV10": -2.62, "RPBE": -1.85, "rev-vdW-DF2": -2.44}, "methods_on_its_sign": "they agree", "mean_from_8_to_12_in_the_cell": {"r²SCAN+rVV10": -0.67, "RPBE": 0.02, "rev-vdW-DF2": -0.66}}, {"reaction": "S(g) → S(surface)", "mean_from_the_starting_surface": {"r²SCAN+rVV10": -5.04, "RPBE": -4.19, "rev-vdW-DF2": -4.9}, "methods_on_its_sign": "they agree"}, {"reaction": "H₂S(g) → S(surface) + H₂(g)", "mean_from_the_starting_surface": {"r²SCAN+rVV10": -1.8, "RPBE": -1.08, "rev-vdW-DF2": -1.67}, "methods_on_its_sign": "they agree"}], "taking_off_an_atom": {"about": "The energy to take one atom of the surface into the gas, alone or with ligands from within 5 Å. PET-MAD-S ranked up to 12 unlike atoms that have enough within that reach, mostly with only their own and the nearest others, and DFT relaxed what the easiest of those left behind. That had no further search, so each value is an upper bound on its reaction's energy in this cell. A lone atom was taken from a modified site. Bonds and moves are net changes, since a like atom can drop into the hole. Only these products were tried.", "from_this_surface": [{"leaves_as": "Ir(g)", "its_unpaired_electrons_in_r²SCAN+rVV10": 3, "energy_eV": {"r²SCAN+rVV10": 8.49, "RPBE": 7.13, "rev-vdW-DF2": 8.49}, "methods_on_the_sign": "they agree", "bonds_cut": {"Ir–Ir": 8, "Ir–S": 2}, "atoms_tried": 2, "largest_move_of_the_rest_Å": 0.2}], "from_the_starting_surface": [{"leaves_as": "Ir(g)", "its_unpaired_electrons_in_r²SCAN+rVV10": 3, "energy_eV": {"r²SCAN+rVV10": 8.32, "RPBE": 7.08, "rev-vdW-DF2": 8.44}, "methods_on_the_sign": "they agree", "bonds_cut": {"Ir–Ir": 8}, "atoms_tried": 1, "largest_move_of_the_rest_Å": 0.06}]}, "the_modified_layer": {"about": "All in r²SCAN+rVV10, as means over each group. For the surface's own atoms, two numbers are the values before and after the modification. Bonds are judged by distance. A back bond joins two of the starting surface's atoms, other than H and terminal groups, and counts as broken once it's 25% longer or another atom has gone into it. ICOHP (more negative for a stronger covalent bond, and not a bond energy) and the bond order ICOBI come from our DFT code's own, still provisional projection, and compare only between bonds of the same elements. Bader's charges are left out where their basins are in doubt. Löwdin's depend on the projection, and show only trends.", "added_atoms": [{"atoms": "8 S, bonded to 4 Ir", "height_over_those_Å": 1.38, "Bader_charge_e": -0.21, "Löwdin_charge_e": -0.04, "S–Ir": {"length_Å": 2.369, "range_Å": [2.31, 2.43], "ICOHP_eV": -2.72, "ICOBI": 0.41}}, {"atoms": "4 S, bonded to 2 Ir", "height_over_those_Å": 1.8, "Bader_charge_e": -0.32, "Löwdin_charge_e": -0.27, "S–Ir": {"length_Å": 2.27, "ICOHP_eV": -3.7, "ICOBI": 0.61}}], "lowest_and_highest_added_atom_over_the_starting_top_Å": [1.53, 2.08], "mean_distance_to_the_nearest_like_added_atom_Å": {"S": 3.21}, "the_surface's_atoms": [{"atoms": "8 Ir, bonded to 2 S of the added atoms", "rise_Å": 0.02, "Bader_charge_e": [-0.06, 0.14], "change_of_Löwdin_charge_e": 0.17, "back_bonds_an_atom": {"before": 8.0, "kept": 8.0}, "kept_back_bonds": {"to": "Ir", "length_Å": [2.673, 2.701], "ICOHP_eV": [-1.62, -1.39], "ICOBI": [0.297, 0.244]}}, {"atoms": "8 Ir, bonded to 3 S of the added atoms", "rise_Å": 0.29, "Bader_charge_e": [-0.06, 0.24], "change_of_Löwdin_charge_e": 0.24, "back_bonds_an_atom": {"before": 8.0, "kept": 8.0}, "kept_back_bonds": {"to": "Ir", "length_Å": [2.673, 2.786], "ICOHP_eV": [-1.62, -1.16], "ICOBI": [0.297, 0.213]}}], "broken_back_bonds_in_the_cell": 0}, "levels_eV": {"work_function_before_and_after": {"r²SCAN+rVV10": [5.73, 5.25], "RPBE": [5.4, 4.94], "rev-vdW-DF2": [5.8, 5.25]}, "its_change": {"r²SCAN+rVV10": -0.48, "RPBE": -0.46, "rev-vdW-DF2": -0.55}}, "other_structures": {"others_that_r²SCAN+rVV10_relaxed_to_within_0.01_to_0.2_eV_a_cell": 0}, "structure": {"about": "Relaxed in r²SCAN+rVV10, in Cartesian Å, and without its 32 deepest atoms.", "cell": [[10.844, 0.0, 0.0], [0.0, 10.844, 0.0], [0.0, 0.0, 27.0]], "added": ["S 8.13 4.07 11.67", "S 5.42 9.49 11.67", "S 10.84 9.49 11.67", "S 2.71 4.07 11.67", "S 2.71 0.26 11.11", "S 0.00 5.68 11.11", "S 8.13 0.26 11.11", "S 5.42 5.68 11.11", "S 8.13 7.87 11.11", "S 5.42 2.45 11.11", "S 0.00 2.45 11.11", "S 2.71 7.87 11.11"], "others": ["Ir 6.75 4.07 9.87", "Ir 9.46 9.49 9.87", "Ir 1.32 4.07 9.87", "Ir 4.04 9.49 9.87", "Ir 6.81 9.49 9.87", "Ir 9.52 4.07 9.87", "Ir 1.39 9.49 9.87", "Ir 4.10 4.07 9.87", "Ir 6.78 6.78 9.60", "Ir 6.78 1.36 9.60", "Ir 9.49 6.78 9.60", "Ir 9.49 1.36 9.60", "Ir 1.36 6.78 9.60", "Ir 1.36 1.36 9.60", "Ir 4.07 6.78 9.60", "Ir 4.07 1.36 9.60", "Ir 5.42 5.39 7.74", "Ir 5.42 2.74 7.74", "Ir 8.13 8.16 7.74", "Ir 0.00 5.39 7.74", "Ir 0.00 2.74 7.74", "Ir 2.71 8.16 7.74", "Ir 8.13 10.81 7.74", "Ir 2.71 10.81 7.74", "Ir 5.42 10.83 7.73", "Ir 8.13 5.40 7.73", "Ir 0.00 10.83 7.73", "Ir 2.71 5.40 7.73", "Ir 5.42 8.15 7.73", "Ir 8.13 2.73 7.73", "Ir 0.00 8.15 7.73", "Ir 2.71 2.73 7.73", "Ir 4.07 6.78 5.84", "Ir 6.78 1.36 5.84", "Ir 9.49 6.78 5.84", "Ir 1.36 1.36 5.84", "Ir 4.07 1.36 5.84", "Ir 6.78 6.78 5.84", "Ir 9.49 1.36 5.84", "Ir 1.36 6.78 5.84", "Ir 4.05 4.07 5.83", "Ir 4.08 9.49 5.83", "Ir 6.80 4.07 5.83", "Ir 9.51 9.49 5.83", "Ir 1.37 4.07 5.83", "Ir 6.76 9.49 5.83", "Ir 9.47 4.07 5.83", "Ir 1.34 9.49 5.83"]}, "run_times": ["r²SCAN+rVV10 relaxation of the starting surface in our DFT code, with other functionals' single points (80 atoms): 6,289 s on 16 vCPUs (Intel Xeon).", "r²SCAN+rVV10 relaxations of a gas in our DFT code, with other functionals' single points, 5 runs (1 to 3 atoms): 29 to 1,211 s each on 8 vCPUs (AMD EPYC).", "relaxations with the treatment undone, on the learned potential PET-MAD-S (1.6): 24 s on 32 vCPUs (AMD EPYC).", "r²SCAN+rVV10 relaxations of the surfaces that products leave behind, in our DFT code, with other functionals' single points, 2 runs (79 to 91 atoms): 1,375 to 2,842 s each on 32 vCPUs (Intel Xeon).", "basin hopping on the learned potentials PET-MAD-XS and PET-MAD-S (1.6), 2 runs (92 atoms): 1,721 to 2,541 s each on 16 vCPUs (AMD EPYC, Intel Xeon).", "r²SCAN+rVV10 relaxations of a coverage's candidates in our DFT code, with other functionals' single points, 2 runs (92 atoms): 1,483 to 4,462 s each on 32 vCPUs (AMD EPYC).", "relaxations with a learned potential, and not DFT, 3 runs (92 atoms): 1 s each on one shared H100."]}